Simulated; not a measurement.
{"formula": "KLuZnS3", "space_group": "Cmcm", "property": "electric field gradients and quadrupole couplings", "method": {"name": "r²SCAN", "program": "dft", "known_error": "In our tests on 74 crystals, 83 quadrupole couplings of various elements lay typically 10% from the measured ones, and within 25% four times in five, though small ones can be far off."}, "notes": ["The gradients are for atoms at rest. Vzz is the tensor's principal value of largest size. A coupling is the size of eQVzz/h, for the isotope's tabulated quadrupole moment Q (Stone, IAEA, INDC(NDS)-0833, 2021). A site's number counts its element's sites in the structure's order.", "Spin–orbit coupling is left out, which can move the gradients at and beside Lu. In our tests it moved some heavy elements' by next to nothing, and Bi's in Bi₂Se₃ by over half.", "The remaining notes are on the crystal's structure and ground state.", "The gap in r²SCAN is typically 20 to 30% too narrow, by our tests."], "structure": {"cell": {"a": 3.909, "b": 14.151, "c": 10.351}, "sites": [["K", "4c", 0, 0.2562, 0.25], ["Lu", "4a", 0, 0, 0], ["Zn", "4c", 0, 0.5378, 0.25], ["S", "4c", 0, 0.9389, 0.25], ["S", "8f", 0, 0.3777, 0.5612]], "relaxed_in": "r²SCAN", "starting_structure": "a calculated one from the Open Quantum Materials Database"}, "values": {"sites": {"K": {"Vzz_1e21_V_per_m2": 0.46, "asymmetry": 0.63, "isotope": "39K", "quadrupole_coupling_size_MHz": 0.675, "highest_NQR_line_MHz": 0.359}, "Lu": {"Vzz_1e21_V_per_m2": 11.8, "asymmetry": 0.3, "isotope": "175Lu", "quadrupole_coupling_size_MHz": 999, "highest_NQR_line_MHz": 212}, "Zn": {"Vzz_1e21_V_per_m2": -4.29, "asymmetry": 0.23, "Vzz_axis": "along c", "isotope": "67Zn", "quadrupole_coupling_size_MHz": 12.7, "highest_NQR_line_MHz": 3.76}, "S1": {"Vzz_1e21_V_per_m2": 4.58, "asymmetry": 0.38, "isotope": "33S", "quadrupole_coupling_size_MHz": 7.69, "highest_NQR_line_MHz": 3.94}, "S2": {"Vzz_1e21_V_per_m2": 6.52, "asymmetry": 0.07, "isotope": "33S", "quadrupole_coupling_size_MHz": 10.9, "highest_NQR_line_MHz": 5.48}}}, "ground_state": {"method": "r²SCAN", "program": "dft", "energy_above_hull_meV_per_atom": 28, "magnetic_order": "none"}, "run_times": {"this_property": ["r²SCAN single point with electric field gradients (12 atoms, 144 k-points): 29 s on 4 vCPUs (Intel Xeon)."]}}